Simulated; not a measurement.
{"formula": "Zn2Ge2AsP3", "space_group": "C2", "property": "point defect", "of": {"defect": "Al on Zn's site"}, "method": {"name": "HSE06 supercell at one k-point, with the atoms held where r²SCAN left them after a search in PBEsol, and corrected for its size", "program": "VASP 6.6.1, with our DFT code for the band gap and the permittivities, and pydefect 0.10.1 for the correction", "known_error": "Twenty donors' levels were 0.13 eV from measured ones on average, but the eight deeper than 0.1 eV were 0.3 off and the worst 1.2."}, "notes": ["Charges from +1 to −1 were calculated, in a supercell of 48 atoms whose images lie 10.2 Å apart. There, at one mean-value k-point, away from Γ, VASP relaxed ten defect structures with PBEsol, and then, with r²SCAN, the best at each charge that the defect held. A relaxation stops, often at its first step in the second functional, once it is predicted to gain under 4 meV more in the first or 8 meV in the second, and that gain is counted. One that runs out of steps may have up to 50 meV left. The size correction (after Kumagai and Oba) uses a static permittivity of 12.6 to 13.0 by axis.", "Only the nearest neighbours are listed, so longer bonds may be left out.", "A shallow level's depth isn't the hybrid's own, since the model takes its mass and permittivity from the study in r²SCAN.", "The remaining notes are on the crystal's structure and ground state.", "The gap in r²SCAN is typically 20 to 30% too narrow, by our tests."], "caution": "Some of these results are doubtful; see the notes after them.", "structure": {"cell": {"a": 12.142, "b": 5.493, "c": 5.511, "beta": 116.76}, "sites": [["Zn", "4c", 0.1291, 0, 0.8699], ["Ge", "4c", 0.1263, 0.5134, 0.381], ["As", "2a", 0, 0.2564, 0], ["P", "2b", 0, 0.7553, 0.5], ["P", "4c", 0.2501, 0.2594, 0.7441]], "relaxed_in": "r²SCAN", "starting_structure": "a calculated one from the Open Quantum Materials Database"}, "values": {"host_band_gap_eV": 1.8, "stable_charges": [1, 0], "transition_levels": [{"charges": "+1/0", "above_valence_band_eV": 1.76, "below_conduction_band_eV": 0.03, "kind": "shallow donor"}]}, "ground_state": {"method": "r²SCAN", "program": "our DFT code", "energy_above_hull_meV_per_atom": 4, "magnetic_order": "none"}, "notes_on_the_results": {"notes": ["VASP then ran HSE06 on two of the defect's structures and on the perfect cell, with the atoms held. Those are the states that were stable in r²SCAN or might become so, and the hybrid hasn't tested any other charge. The valence-band top is the perfect cell's highest level, moved by r²SCAN's step from its k-point to the true top, and the gap of 1.8 eV is HSE06's by our DFT code.", "As the Fermi level rises through the gap, the defect's charge goes from +1 to 0. (+1/0) is shallow: no deeper state of its electron was found, and a hydrogen-like model with a calculated band mass of 0.41 free-electron masses binds it by roughly 0.034 eV. No negative state was found to be stable in the gap.", "Counting from the valence-band top, the study from r²SCAN's energies, in the same gap, has (+1/0) shallow, about 0.034 eV from the conduction-band bottom by a hydrogen-like model.", "At a charge of +1, it has 3 P at 2.39 Å and 1 As at 2.46 Å, where Zn had 3 P at 2.36 Å and 1 As at 2.44 Å.", "In HSE06 some of the charge is in a band at a charge of 0, so that state is left out.", "At a charge of −1 the extra electrons spread widely from each of the search's usual starting structures that settled in PBEsol, whose conduction band lies too low. So four distorted starting structures were relaxed again at a k-point where that band lies 0.10 eV higher. The lowest structure that kept those electrons localised gave no such state back at the usual k-point, with its atoms held. A DX centre isn't ruled out.", "These further numbers aren't settled. A state at a charge of 0 isn't counted, since some of the charge is in a band. If it is counted, then by HSE06's own states, at +1 and 0, (+1/0) lies 0.04 eV inside the conduction band. The energy of so spread an electron depends on the cell. At its one k-point, the perfect crystal's lowest empty level lies 0.42 eV above the conduction-band bottom, and the electron gains up to 0.13 eV by exchange with itself."]}, "run_times": {"this_property": ["Our DFT code, r²SCAN single point (8 atoms, 60 k-points): 5 s on 4 vCPUs (AMD EPYC 9R45).", "Our DFT code, HSE06 single point with band energies (8 atoms, 5×5×5 k-mesh, bands at 4 k-points): 97 s on 16 vCPUs (AMD EPYC).", "Our DFT code, r²SCAN single point with band energies (8 atoms, 128 k-points, bands at 4 k-points): 7 s on 4 vCPUs (AMD EPYC 9R45).", "Our DFT code, r²SCAN DFPT Γ-point phonons, permittivity and Born charges with their ground state (8 atoms, 96 k-points, 384-point k-mesh for the density and further k-points of its own for the field's response): 97 s on 16 vCPUs (AMD EPYC).", "pydefect, finite-size charge corrections, 12 runs: 2 to 3 s each on 4 vCPUs (AMD EPYC), summing to 35 s.", "Its runs, timed or not, include those on the perfect crystal, and the semilocal search for the defect's structures."]}}